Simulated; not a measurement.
{"formula": "LaAg5Te4", "space_group": "Immm", "property": "refractive index and optical absorption", "method": {"name": "r²SCAN+rVV10 by independent particles, moved to HSE06's gap, without excitons, local fields, phonons or spin–orbit coupling", "program": "dft", "known_error": "In our tests on 54 crystals with direct gaps over 1.2 eV, it missed the refractive index measured below the gap by 3% on average, while Abbe numbers were about a quarter too high, and absorption near the edge was often only half the measured."}, "notes": ["The onsets share the error of HSE06's gap. In our tests on 80 compounds of Cu or Ag, HSE06 missed the measured gap by 0.35 eV on average, and was usually too narrow.", "The remaining notes are on the crystal's structure and ground state.", "The ground state's two gaps alone don't show whether spin–orbit coupling has inverted the bands.", "r²SCAN+rVV10 puts Cu's and Ag's filled d levels too high, so such a compound's gap is typically 0.6 to 1.1 eV too narrow, and can close."], "caution": "Some of these results are doubtful; see the notes after them.", "values": {"refractive_index_at_long_wavelengths": 3.33, "electronic_permittivity": 11.1, "refractive_index_at_589_nm": 3.63, "refractive_index_at_589_nm_by_polarisation": {"along a": 3.39, "along b": 4.02, "along c": 3.46}, "birefringence_at_long_wavelengths": 0.489, "birefringence_at_589_nm": 0.622, "abbe_number": null, "onset_of_direct_absorption_at_1_per_μm_eV": 0.7, "onset_above_band_gap_eV": 0.06, "onset_of_direct_absorption_at_10_per_μm_eV": 1.98, "direct_absorption_at_589_nm_per_μm": 12, "efficiency_of_an_ideal_solar_cell_0.5_μm_thick_by_direct_absorption_percent": 19.7}, "structure": {"cell": {"a": 4.549, "b": 8.395, "c": 14.483}, "sites": [["Ag", "2a", 0, 0, 0], ["Ag", "8l", 0, 0.19, 0.3138], ["La", "2d", 0.5, 0, 0.5], ["Te", "4h", 0, 0.2752, 0.5], ["Te", "4j", 0.5, 0, 0.2699]], "relaxed_in": "r²SCAN+rVV10", "starting_structure": "a calculated one from the Alexandria database"}, "ground_state": {"method": "r²SCAN+rVV10", "program": "dft", "energy_above_hull_meV_per_atom": 84, "magnetic_order": "none"}, "notes_on_the_results": {"notes": ["Every transition is moved up by 0.42 eV, which makes the least direct gap 0.64 eV, as in HSE06. That is also its band gap.", "The transition across r²SCAN+rVV10's least direct gap, at Γ, is allowed: its Kane energy 2|p|²/m is 3.02 eV, as a mean over polarisations (9.1 along a, 0.00 along b and 0.00 along c).", "Some polarisation reaches 1 per μm at 0.65 eV, and at 1.00 eV all of them do, a spread of 0.35 eV. By axis, it is first reached at 0.65 eV along a, 0.88 eV along b and 1.00 eV along c.", "Up to 8 eV, the mean ε₂, smoothed, has peaks of 11 at 2.8 eV and 13 at 3.6 eV.", "Light of 589 nm lies above the direct gap, so the index there is the real part of a complex one, which we haven't tested and which can change fast with the wavelength. The mean index rises by 0.4455 from 656 to 486 nm, for an Abbe number of 5.9, which doesn't count, since the crystal absorbs at or near those wavelengths.", "Sunlight (AM1.5G) offers 61.1 mA/cm² above the band gap of 0.64 eV, of which a film 500 nm thick on a mirror, with no reflection at its front, absorbs 57.9. With only the radiative loss of a perfect absorber with that gap, a film's efficiency would be 19.7%. That is as uncertain as the absorption near the edge.", "The shift exceeds the gap that it corrects, so the strength of the absorption near the edge is uncertain. If p, d or f levels of Te form a band edge, spin–orbit coupling mixes them, which can shrink the spread between polarisations. r²SCAN+rVV10 misplaces the f levels of La, so the transitions from or to them are unreliable.", "Spin–orbit coupling, which is left out, narrows the least direct gap by 0.14 eV, and may move the onsets by as much."]}, "run_times": {"this_property": ["HSE06 single point with band energies, 2 runs (10 atoms, 48 k-points): 33 s (bands at 3 k-points) and 38 s (bands at 4 k-points) on 16 vCPUs (AMD EPYC).", "HSE06 single point (10 atoms, 48 k-points): 80 s on 16 vCPUs (AMD EPYC).", "r²SCAN+rVV10 single point with independent-particle optics, 2 runs (10 atoms, 135 k-points): 44 s (1 k-point for the optics, 26 empty bands) and 15 min (62 empty bands) on 4 vCPUs (AMD EPYC).", "Together these used 1.7 vCPU-hours."]}}